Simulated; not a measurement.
{"step": "CHNC(CH3)NC* → CH3C(N)NC* + CH*", "face": "CoAl(110)", "about": "Part of a network of reactions for the thermal atomic layer deposition of CoAl on itself. The slab was cut from the crystal at rev-vdW-DF2's lattice (a = 2.839 Å), and is 6.2 Å thick, with its lowest 50% of atoms held and Al and Co outermost. It's the face that NiAl and RhAl have lowest in rev-vdW-DF2, and its surface energy is 5% above that of CoAl's own lowest, (210), at the middle of the film's range of chemical potentials. In rev-vdW-DF2's tests of this slab with Cl, CO and an adatom, a finer k-mesh than the energies' moved an energy of adsorption by up to 0.02 eV (0.8%), a wider cell (where the site was the same) by 0.006 eV (0.3%), and more held layers by 0.04 eV (1.9%), where the percentages are of those energies' mean size. The clean slab has no moment in rev-vdW-DF2, but r²SCAN+rVV10 has a magnetic state that is 41 meV an atom lower, which isn't used.", "method": "Plane-wave PAW DFT in our DFT code. rev-vdW-DF2 made the structures and vibrations, from starts that learned potentials proposed, and r²SCAN+rVV10, optB88-vdW and RPBE are single points on those structures. optB88-vdW is close kin to rev-vdW-DF2, so their agreement shows little, and RPBE has no dispersion, so it binds large fragments too weakly. A star marks what is adsorbed. Each fragment is alone in its cell on a clean face, where a film that grows is crowded and rough. Energies are electronic, with no zero-point energy unless they say so. The slab is Al32Co32, with its lowest 32 atoms held, in a cell of 0.91 nm² by 25 Å, with a dipole correction. Its k-mesh is 2×2 shifted for structures and 3×3 shifted for energies, which are extrapolated from a Gaussian smearing of 0.2 eV. Each energy had a search for lower electronic states. rev-vdW-DF2's also tested for a magnet, and the other methods have spin only where it found one. Wavenumbers are with the slab held still, so by the reduced mass the stretch of a bond to one of its atoms is too low, by up to about half where that atom is much the lighter. Reactants and products are each at their lowest found, and apart, from runs that aren't among those timed here. Atoms count as bonded within 1.22 times the sum of their covalent radii plus 0.1 Å, and hollows of different stacking aren't told apart.", "search": "The learned potential PET-MAD began 18 scans and 40 guesses with the bonds half made, and refined the lowest, which it also tried at 24 other places. Another learned potential climbed from 32 copies of the lowest tops. DFT tried 2 of the lowest paths, and a lower one may exist. Moves between sites and conformers are taken to be faster than the step. One calculator jumped between all these structures, which is the likely cause of any warning on its trajectory's energy.", "known_errors": ["Against 15 barriers of small molecules on Ru, Rh, Ir and NiAl, derived from measurements (three are those of functionals that match molecular beams, one of them RPBE), the mean absolute error was 0.41 eV (46% of the mean size) in rev-vdW-DF2, 0.50 (55%) in r²SCAN+rVV10, 0.35 (39%) in optB88-vdW and 0.16 (18%) in RPBE. On average rev-vdW-DF2 put the 7 from the gas 0.56 eV (77%) too low, the 5 splittings on the surface 0.29 eV (31%) too low and the 3 recombinations 0.28 eV (22%) too high. In rev-vdW-DF2, 29 differences between them of over 0.2 eV (0.87 on average) were 58% off, and 86% had the right sign. So rev-vdW-DF2 missed our pass mark (0.2 eV and 25%, with differences under 50% off and 85% right in sign). RPBE met it. Trends between faces are barely tested. No measured case had a halogen, a precursor or a large ligand, or was on Mo or a silicide.", "A random 162 steps were searched again on PET-MAD alone, about three times as hard and from another seed. In rev-vdW-DF2 its top was over 0.1 eV lower (about 14% of a typical barrier) in 24, and that much higher in 11. Only 10 of the lower ones were converged saddles that lead to the products, and those were at most 0.5 eV lower.", "As a test of the program alone, VASP made r²SCAN+rVV10 single points on the same structures for 1099 steps of smaller fragments without spin. Its barriers differed from our DFT code's by a mean 0.004 eV (0.6% of their mean size), and by at most 0.03."], "outcome": "The top is a saddle that was converged on DFT's forces, with a negative curvature along its mode. DFT relaxations from its two sides gave the structures before and after it. Those could stop at 0.05 eV/Å, so either may be a shelf and no true minimum.", "top_above_the_reactants_eV": {"rev-vdW-DF2": 0.96, "r²SCAN+rVV10": 1.02, "optB88-vdW": 0.95, "RPBE": 1.14, "range": "0.19 eV, 19% of their mean size (0.07 eV without RPBE)"}, "reaction_energy_eV": {"rev-vdW-DF2": -0.6, "r²SCAN+rVV10": -0.65, "optB88-vdW": -0.59, "RPBE": -0.55, "range": "0.10 eV, 17% of their mean size (0.06 eV without RPBE)", "signs": "agree"}, "rates": {"about": "By transition-state theory, at kT/h over the highest in free energy of the top and the two sides, with no tunnelling, diffusion or count of equivalent paths. Where two fragments meet, a constant is per site, and is to be multiplied by both coverages. The adsorbate's atoms vibrate harmonically on a rigid slab, with imaginary modes and those under 50 cm⁻¹ raised to that, which understates the entropy of what is loosely bound.", "°C": [200, 300, 400], "forward": {"rev-vdW-DF2_zero_point_change_to_the_top_eV": -0.08, "rev-vdW-DF2_prefactor_over_the_top_at_300_°C_per_s": "2.4e+12", "log10_rate_constant_per_s": {"rev-vdW-DF2": [2.9, 4.6, 5.8], "r²SCAN+rVV10": [2.3, 4.1, 5.4], "optB88-vdW": [3.1, 4.7, 5.9], "RPBE": [1.0, 3.0, 4.4], "range": [2.1, 1.7, 1.5], "range_without_RPBE": [0.8, 0.6, 0.5]}}, "backward": {"rev-vdW-DF2_zero_point_change_to_the_top_eV": 0.0, "rev-vdW-DF2_prefactor_over_the_top_at_300_°C_per_s": "2.9e+12", "log10_rate_constant_per_s": {"rev-vdW-DF2": [-4.2, -1.3, 0.8], "r²SCAN+rVV10": [-5.3, -2.2, 0.0], "optB88-vdW": [-3.9, -1.1, 1.0], "RPBE": [-5.6, -2.4, -0.2], "range": [1.7, 1.3, 1.2], "range_without_RPBE": [1.4, 1.1, 1.0]}}}, "in_rev-vdW-DF2": {"apart": {"CHNC(CH3)NC*": "C to 2 Al and 2 Co; N to 1 Co; C to 1 Co", "CH*": "C to 2 Al and 2 Co", "CH3C(N)NC*": "C to 1 Al and 2 Co; N to 1 Al and 2 Co"}, "along_the_path": {"before": {"eV_against_the_top_on_the_structures_mesh": -0.91, "parting_N8–C9_Å": 1.41, "bonded": "C to 1 Al and 2 Co; N to 1 Al and 1 Co; C to 2 Co"}, "top": {"eV_against_the_top_on_the_structures_mesh": 0.0, "parting_N8–C9_Å": 1.95, "bonded": "C to 1 Al and 2 Co; N to 2 Al and 1 Co; C to 2 Al and 2 Co"}, "after": {"eV_against_the_top_on_the_structures_mesh": -0.45, "parting_N8–C9_Å": 2.62, "bonded": "C to 1 Al and 2 Co (×2); N to 2 Al and 1 Co"}}, "at_the_top": {"bonds_to_the_slab_Å": {"C1–Co(s)": [1.84, 1.88], "C1–Al(s)": [2.22], "N8–Al(s)": [1.95, 2.17], "N8–Co(s)": [2.0], "C9–Co(s)": [1.82, 1.9], "C9–Al(s)": [2.37, 2.55]}, "own_bonds_Å": {"C1–N2": 1.32, "N2–C3": 1.33, "C3–C4": 1.49, "C3–N8": 1.38}, "bader_charge_e": -2.25, "bader_charges_e": {"C1": -0.14, "N2": -1.2, "C3": 0.96, "C4": 0.03, "N8": -1.46, "C9": -0.61}, "work_function_eV": {"clean": 5.0, "with_it": 4.37}, "d_band_centre_of_the_bonded_atoms_when_clean_eV": -0.72, "largest_move_of_a_slab_atom_Å": 0.25, "wavenumbers_cm-1": "398i 57 158 168 205 218 307 337 405 450 483 511 574 605 649 704 873 966 972 1002 1204 1265 1349 1384 1420 1439 2932 2982 3028 3057", "structure_Å": "C1 0.00 0.00 1.16; N2 -0.40 0.52 2.31; C3 -0.94 1.73 2.42; C4 -1.36 2.25 3.75; H5 -1.22 1.48 4.52; H6 -2.42 2.56 3.72; H7 -0.77 3.14 4.02; N8 -1.06 2.50 1.28; C9 -1.48 4.40 1.20; H10 -1.65 4.52 2.28; Al(s) -1.51 0.94 -0.16; Co(s) 1.05 0.67 -0.19; Co(s) -0.52 -1.33 -0.06; Al(s) 0.34 3.05 0.04; Co(s) -2.33 3.27 -0.07; Al(s) -3.17 5.56 0.02; Co(s) -0.68 5.34 -0.13"}}, "doubts": ["Some of these results are doubtful; see the notes after them."], "notes_on_the_results": {"doubts": ["CH3C(N)NC* has a moment, but r²SCAN+rVV10 would make the whole slab a magnet. So that method ran without spin, and its energy includes rev-vdW-DF2's change with spin, of -0.01 eV.", "CH3C(N)NC* had the program's warning on its electronic state: unconfirmed state."]}, "run_times": ["a search for a fragment's poses with the learned potential PET-MAD (74 atoms): 565 s on 16 vCPUs (AMD EPYC).", "a search for a step's saddles with the learned potential PET-MAD (74 atoms): 855 s on 16 vCPUs (AMD EPYC).", "rev-vdW-DF2 search for a saddle and its ends in our DFT code, with the learned potential PET-MAD choosing the steps (74 atoms): 979 s on 16 vCPUs (Intel Xeon).", "rev-vdW-DF2 relaxation of a slab in our DFT code (64 atoms): 17 s on 16 vCPUs (AMD EPYC).", "rev-vdW-DF2 single point on a slab in our DFT code, with a search for lower electronic states, 3 runs (64 to 74 atoms): 11 to 876 s each on 16 vCPUs (AMD EPYC, Intel Xeon).", "r²SCAN+rVV10 single point on a slab in our DFT code, with a search for lower electronic states, 2 runs (64 to 74 atoms): 66 to 105 s each on 16 vCPUs (AMD EPYC).", "optB88-vdW single point on a slab in our DFT code, with a search for lower electronic states, 2 runs (64 to 74 atoms): 23 to 27 s each on 16 vCPUs (AMD EPYC).", "RPBE single point on a slab in our DFT code, with a search for lower electronic states, 2 runs (64 to 74 atoms): 18 to 26 s each on 16 vCPUs (AMD EPYC).", "searches for saddles and their ends with a learned potential, and not DFT (74 atoms): 11 s on one shared H100.", "rev-vdW-DF2 force constants of an adsorbate by finite differences in our DFT code, 2 runs (74 atoms): 304 to 1,070 s each on 16 vCPUs (AMD EPYC, Intel Xeon)."]}